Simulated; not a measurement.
{"formula": "BaMg6Sn4", "space_group": "P-6m2", "property": "Mössbauer parameters", "of": {"nucleus": "119Sn"}, "method": {"name": "r²SCAN", "program": "dft", "known_error": "In our tests its isomer shifts missed 27 measured ones by 0.12 mm/s on average, and its splittings were typically a quarter off, and too large for tin(II)."}, "notes": ["The parameters are for atoms at rest. Velocities are for the γ ray of 23.87 keV. The splitting has the sign of eQVzz, for the excited level's tabulated quadrupole moment Q of −132 mb (Stone, IAEA, INDC(NDS)-0833, 2021). A site's number counts its element's sites in the structure's order.", "The isomer shift is against CaSnO₃ or SnO₂, from the density at the nucleus by a straight line that is fitted to the measured shifts of 27 sites. How well it ranks similar crystals hasn't been tested.", "Spin–orbit coupling is left out, which can move the gradients at and beside Sn. In our tests it moved some heavy elements' by next to nothing, and Bi's in Bi₂Se₃ by over half."], "values": {"sites": {"Sn1": {"isomer_shift_mm_per_s": 1.81, "quadrupole_splitting_mm_per_s": 0.11, "Vzz_1e21_V_per_m2": -1.37, "asymmetry": 0, "Vzz_axis": "along c"}, "Sn2": {"isomer_shift_mm_per_s": 2.08, "quadrupole_splitting_mm_per_s": -1.32, "Vzz_1e21_V_per_m2": 14.9, "asymmetry": 0.62, "Vzz_axis": "at right angles to c"}}, "mean_isomer_shift_mm_per_s": 2.01}, "structure": {"cell": {"a": 8.48, "c": 4.64}, "sites": [["Ba", "1a", 0, 0, 0], ["Mg", "3j", 0.5384, 0.4616, 0], ["Mg", "3k", 0.2037, 0.7963, 0.5], ["Sn", "1c", "1/3", "2/3", 0], ["Sn", "3k", 0.8078, 0.1922, 0.5]], "relaxed_in": "r²SCAN", "starting_structure": "a calculated one from the Alexandria database"}, "ground_state": {"method": "r²SCAN", "program": "dft", "energy_above_hull_meV_per_atom": 103, "magnetic_order": "none"}, "notes_on_the_results": {"notes": ["At Sn1, a coarser mesh of k-points changes the quadrupole splitting by 0.01 mm/s.", "By Löwdin's projections, Sn1's valence shell holds 1.71 s and 4.48 p electrons, of which the p orbital along the axis of Vzz holds 1.51 electrons, and the two across it 1.49 each on average; Sn2's valence shell holds 1.67 s and 3.81 p electrons, of which the p orbital along the axis of Vzz holds 1.04 electrons, and the two across it 1.39 each on average. These counts move charge from anions to cations, so they compare only between sites with like neighbours, and to about 0.03 electron. In our tests such counts followed large changes of a gradient, but not always those of about 10%. In a few test crystals an s electron was worth about +3.6 mm/s of shift, and a p electron −0.4."]}, "run_times": {"this_property": ["r²SCAN single point with electric field gradients (11 atoms, 896 k-points): 18 s on 16 vCPUs (Intel Xeon).", "r²SCAN single point with electric field gradients (11 atoms, 396 k-points): 40 s on 4 vCPUs (Intel Xeon).", "r²SCAN single point (11 atoms, 396 k-points): 55 s on 4 vCPUs (Intel Xeon).", "Together these used 11 vCPU-minutes."]}}